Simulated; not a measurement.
{"formula": "Lu2CuO4", "space_group": "I4/mmm", "property": "dielectric response", "method": {"name": "r²SCAN finite displacements for the vibrations and the Born charges, by forces and Berry phases, and HSE06 perturbation theory for the electronic permittivity, at 0 K, in its magnetic order and averaged over that order's domains", "program": "dft", "known_error": "In our tests of this method on magnetic insulators in which HSE06 gave a value, most of them with a U, the electronic permittivity was typically 5% from the measured one (12 crystals, whose mean errors reached 10%), and the static one typically 7% (15, many measured at room temperature, whose mean errors reached 21%)."}, "notes": ["Perturbation theory here doesn't take r²SCAN with spin, so the electronic permittivity is HSE06's, on the same structure.", "The indices and the reflectance, at normal incidence, hold well below the gap and above the vibrations, and the polarisability is by Clausius and Mossotti's relation. A single permittivity is a mean over directions, and the single index and the reflectance follow from the mean electronic permittivity. The principal indices are listed lowest first, and the birefringence is their spread.", "Tensors have x along a and y in the plane of a and b, and a Born tensor is that of the atom at its site's listed position, with a row for each direction of the field. An element's sites are numbered in the structure's order.", "The listed frequencies are harmonic, at Γ and transverse, with each degenerate set given once. Stability away from Γ wasn't calculated.", "The remaining notes are on the crystal's structure and ground state.", "r²SCAN can choose the wrong magnetic order, or give one to a crystal that really has none."], "caution": "Some of these results are doubtful; see the notes after them.", "structure": {"cell": {"a": 3.799, "c": 11.359}, "sites": [["Lu", "4e", 0, 0, 0.3481], ["Cu", "2a", 0, 0, 0], ["O", "4c", 0, 0.5, 0], ["O", "4d", 0, 0.5, 0.25]], "relaxed_in": "r²SCAN", "starting_structure": "a calculated one from the Alexandria database"}, "values": {"static_permittivity": 28.8, "electronic_permittivity": 4.55, "ionic_permittivity": 24.2, "refractive_index": 2.13, "principal_refractive_indices": [1.945, 2.223, 2.223], "birefringence": 0.278, "reflectance_below_the_gap": 0.131, "electronic_polarisability_Å3_per_formula_unit": 10.6, "static_permittivity_tensor": [[36.2, 0, 0], [0, 36.2, 0], [0, 0, 13.8]], "electronic_permittivity_tensor": [[4.94, 0, 0], [0, 4.94, 0], [0, 0, 3.78]], "born_charges_e": [{"site": "Lu", "mean": 3.81, "tensor": [[3.93, 0, 0], [0, 3.93, 0], [0, 0, 3.56]]}, {"site": "Cu", "mean": 1.86, "tensor": [[2.5, 0, 0], [0, 2.5, 0], [0, 0, 0.6]]}, {"site": "O1", "mean": -2.25, "tensor": [[-2.09, 0, 0], [0, -2.96, 0], [0, 0, -1.72]]}, {"site": "O2", "mean": -2.48, "tensor": [[-2.65, 0, 0], [0, -2.65, 0], [0, 0, -2.14]]}], "infrared_active_frequencies_cm-1": [69, 130, 246, 284, 361, 535, 646], "permittivity_that_each_adds": [15.2, 0.29, 2.93, 3.54, 1.54, 0.13, 0.56], "other_optical_frequencies_cm-1": [112, 205, 262, 378, 555], "highest_polar_longitudinal_frequency_cm-1": 729}, "ground_state": {"method": "r²SCAN", "program": "dft", "energy_above_hull_meV_per_atom": 78, "magnetic_order": "antiferromagnetic"}, "notes_on_the_results": {"notes": ["Of the 24.2 that the ions add to the mean permittivity, 15.2 comes from the vibration at 69 cm⁻¹ (kinetic energy 42% Cu, 39% O and 19% Lu), 3.54 from that at 284 cm⁻¹ (73% O and 26% Cu) and 2.93 from that at 246 cm⁻¹ (87% O). The polar vibrations' mean frequency, weighted by what each adds and taken over inverse squares, is 86 cm⁻¹.", "The lowest optical vibration's kinetic energy is 42% Cu, 39% O and 19% Lu, and the highest one's 85% O and 15% Cu.", "Where the gap without exact exchange is narrow or closed, as it is here, HSE06's electronic permittivity can be far off.", "Whether it has a gap depends on its magnetic state, since it is a metal in at least one other that was tried.", "The structure's symmetry forbids piezoelectricity.", "For comparison, the crystal was relaxed again and calculated wholly in PBEsol, with a U of 7 eV on Cu. Its volume there is 0.7% smaller. That gives a mean electronic permittivity of 6.41 and a static one of 40.3, with the lowest vibration at 60 cm⁻¹. That relaxation, and any run in PBEsol with phonons or Berry phases, count in this record's times, but not in its values.", "The remaining notes are on the crystal's structure and ground state.", "Without a U, the gap in r²SCAN of a compound with moments on an open d shell can be several times too narrow."]}, "run_times": {"this_property": ["r²SCAN finite-difference Γ-point phonons with their ground state, 2 runs (14 atoms, spin-polarised): 8.4 min (128 k-points) and 27 min (640 k-points) on 16 vCPUs (AMD EPYC).", "r²SCAN single point with Berry-phase polarisation, 10 runs (14 atoms, 7×7×7 k-mesh, spin-polarised): 84 s to 5.1 min each on 16 vCPUs (AMD EPYC), summing to 29 min.", "HSE06 single point (14 atoms, 48 k-points, spin-polarised): 36 s on 16 vCPUs (AMD EPYC).", "HSE06 DFPT permittivity and Born charges with their ground state (14 atoms, 48 k-points, spin-polarised): 9.6 min on 32 vCPUs (AMD EPYC).", "PBEsol+U single point, 5 runs (14 atoms, spin-polarised): from 8 s (36 k-points, light settings) to 24 s (256 k-points) on 4 vCPUs (AMD EPYC), summing to 65 s.", "PBEsol+U search for the lowest filling of the orbitals, 2 runs (14 atoms, 3×3×3 k-mesh, spin-polarised, light settings): 6 to 10 s each on 4 vCPUs (AMD EPYC).", "PBEsol+U relaxation (14 atoms, 128 k-points, spin-polarised, 5 steps): 15 s on 16 vCPUs (AMD EPYC).", "PBEsol+U single point with band energies (14 atoms, 256 k-points, bands at 148 k-points, spin-polarised): 20 s on 16 vCPUs (AMD EPYC).", "PBEsol+U single point with band energies, 3 runs (14 atoms, 256 k-points, spin-polarised): from 28 s (bands at 25 k-points) to 30 s (bands at 27 k-points) on 4 vCPUs (AMD EPYC), summing to 87 s.", "PBEsol+U DFPT Γ-point phonons, permittivity and Born charges with their ground state (14 atoms, 128 k-points, 512-point k-mesh for the field's response in a reduced basis, spin-polarised): 17 min on 16 vCPUs (AMD EPYC).", "Together these used 27 vCPU-hours."]}}